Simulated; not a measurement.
{"formula": "Pd3In", "space_group": "I4/mmm", "property": "relaxed structure and formation energy", "method": {"name": "r²SCAN", "program": "dft", "known_error": "On alloys and other crystals with few anions or none in our tests, it missed measured formation enthalpies by 0.05 eV per atom and volumes by 1.5% on average."}, "notes": ["A learned potential took the relaxation's first steps, and DFT finished it. No distortion of lower symmetry was looked for, except any that an order of spins or orbitals brings, so the crystal may be unstable against one.", "The hull is built from a list of measured and predicted phases of these elements, in the same method. Most of those were relaxed by a learned potential and then loosely by DFT, which in a few left the potential's cell as it was.", "In our tests the cohesive energies of 22 transition metals missed by 0.4 eV per atom on average, and a compound carries its elements' errors in proportion.", "The states at the Fermi level are averaged over about 0.1 eV.", "A label such as Pd1 counts that element's sites, in the structure's order.", "The formation energy is relative to fcc Pd (ferromagnetic in r²SCAN, unlike the real metal; the moments lower it by about 10 meV per atom) and tetragonal In.", "The relaxed crystal is itself among the listed phases, one from the Materials Project."], "values": {"formation_energy_eV_per_atom": -0.497, "energy_above_hull_meV_per_atom": 6, "cohesive_energy_eV_per_atom": 4.17, "band_gap_eV": 0.0, "states_at_fermi_level_per_eV_per_atom": 0.34, "unenhanced_sommerfeld_coefficient_mJ_per_K2_per_mol_of_atoms": 0.8, "density_g_per_cm3": 11.27, "volume_Å3_per_atom": 15.99, "magnetic_order": "none", "dimensions_of_bonding": 3, "is_polar": false, "nearest_neighbours_Å": {"Pd–In": 2.79, "Pd–Pd": 2.79}, "neighbours": {"Pd1": "8 Pd at 2.79 Å and 4 In at 2.91 Å [cuboctahedron]", "Pd2": "8 Pd (4 at 2.79 and 4 at 2.91 Å) and 4 In at 2.79 Å [cuboctahedron]", "In": "12 Pd (8 at 2.79 and 4 at 2.91 Å) [cuboctahedron]"}, "lowest_mixture_of_other_formulas": [{"formula": "Pd5In2", "space_group": "Pnma", "share_of_atoms": 0.583, "formation_energy_eV_per_atom": -0.526, "structure_is_by_analogy": true}, {"formula": "Pd4In", "space_group": "I4/m", "share_of_atoms": 0.417, "formation_energy_eV_per_atom": -0.414, "structure_is_from": "our own calculations"}], "energy_above_that_mixture_meV_per_atom": -17}, "structure": {"cell": {"a": 4.122, "c": 7.527}, "sites": [["Pd", "2a", 0, 0, 0], ["Pd", "4d", 0, 0.5, 0.25], ["In", "2b", 0, 0, 0.5]], "relaxed_in": "r²SCAN", "before_relaxation": {"source": "a calculated one from the Materials Project", "space_group": "I4/mmm", "cell": {"a": 4.132, "c": 7.519}, "sites": [["Pd", "2a", 0, 0, 0], ["Pd", "4d", 0, 0.5, 0.25], ["In", "2b", 0, 0, 0.5]]}}, "notes_on_the_results": {"notes": ["The crystal lies 6 meV per atom above another structure of this formula, one from the Materials Project in space group I4/mmm too but with its atoms arranged differently. That structure has a formation energy of −0.503 eV per atom and 16.0 Å³ per atom, and is listed with 8 atoms in its primitive cell. On its own mesh of k-points, that structure's gap is zero in r²SCAN.", "No lower state came from starting with parallel spins."]}, "run_times": {"relaxation_and_ground_state": ["r²SCAN single point, 4 runs (4 atoms): from 3 s (600 k-points, light settings) to 15 s (600 k-points, spin-polarised, light settings) on 4 vCPUs, summing to 33 s.", "r²SCAN relaxation (4 atoms, 600 k-points, 5 steps): 10 s on 4 vCPUs (AMD EPYC).", "r²SCAN relaxation (4 atoms, 3,456 k-points, 8 steps): 22 s on 16 vCPUs (AMD EPYC).", "r²SCAN single point with band energies (4 atoms, 800 k-points, bands at 301 k-points): 16 s on 4 vCPUs (Intel Xeon).", "Together these used 9.8 vCPU-minutes."]}}